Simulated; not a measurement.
{"material": "amorphous P₀.₉Pr₀.₁O₂.₄ on GaN", "family": "amorphous insulators on GaN and silicon carbide", "design": {"channel": "GaN", "host": "P", "guest": "Pr", "share": 0.1, "nitrogen": 0}, "what": "one periodic stack of amorphous P₀.₉Pr₀.₁O₂.₄ and GaN(0001), with two interfaces", "formula": "Ga120Pr3H18N120O86P29", "method": "Quenched from the melt with the learned potential PET-MAD, and partly relaxed in r²SCAN (our DFT code) with the channel's inner planes held. The barriers use this stack's line-up, HSE06 edges for the channel, and dielectric-dependent PBE0 edges for the vibrating glass. The channel is two mirrored halves, whose backs are capped with hydrogen and face each other across a gap.", "check_against_measurements": {"summary": "Barriers for holes were compared with 18 photoemission values from three groups, mostly of simple oxides on GaN. A change of insulator within one group's values was 0.63 eV off, against 1.03 eV for predicting no change, but among the metal oxides alone it was hardly better than predicting no change. Barriers for electrons failed the same check (1.6 eV off, no better than no change), and oxynitrides, the interface's own dipole and the other properties are unchecked.", "properties": {"barrier for holes": {"bar": "missed, with an error in a change of 0.63 eV, where 0.5 was allowed and predicting no change gives 1.03", "least_change_taken_as_resolved": "0.65 eV"}}, "failed": {"barrier for electrons": "an error in a change of 1.63 eV, against a bar of 0.50 and 1.60 for predicting no change"}}, "known_limit": "Against 12 measured cases on GaN and SiC, ten of this method's conduction edges were within about 0.8 eV, as often high as low. MgO's was about 3 eV too low, and that of an oxide of Al and Ti 1.5 eV too high. So a change in the barrier for electrons between insulators was no better than predicting none. Where our DFT code holds a lanthanide's 4f shell in the core, it uses pslibrary's PAW files with an added f projector. That projector was set by agreement with VASP, so a repeat in VASP isn't wholly independent.", "caveats": ["The learned potential treated Pr as La. DFT has Pr with its 4f shell in the core, so the edges leave out any 4f levels.", "By our own rule, a cell is partly crystallised if its cations' strongest Bragg peak is over half a perfect crystal's. Glassy ones have 0.15 to 0.4 of it, and some lie between.", "The hybrid's gaps of these glasses can miss those of real films by about 2 eV either way. Silica's is 9.9 eV against a measured 8.9 (Afanas'ev and Stesmans, 2000), and MgO's barriers on GaN are 2.3 eV for holes and 0.1 for electrons, against a measured 1.2 and 2.8 (Supardan and colleagues, 2019)."], "quench_ps": 14.1, "partly_crystallised": false, "strongest_bragg_peak_of_the_cations": 0.246, "barriers_ev": {"electrons": 5.362, "holes": 0.94}, "r2scan_gap_at_one_k_point_ev": 1.135, "largest_force_left_ev_angstrom": 0.659, "structure_from_learned_potential": {"lattice_angstrom": [[9.567, 5.524, 0.0], [-9.567, 5.524, 0.0], [0.0, 0.0, 46.792]], "sites_fractional": [["Ga", 0.9988, 0.4941, 0.5978], ["Ga", 0.1736, 0.8307, 0.6005], ["Ga", 0.9962, 0.9997, 0.6003], ["Ga", 0.1606, 0.3284, 0.6005], ["Ga", 0.329, 0.6611, 0.5954], ["Ga", 0.3289, 0.1619, 0.5968], ["Ga", 0.4929, 0.4961, 0.5974], ["Ga", 0.6578, 0.8284, 0.5995], ["Ga", 0.4989, 0.0028, 0.5987], ["Ga", 0.6606, 0.3347, 0.6], ["Ga", 0.8302, 0.6676, 0.5989], ["Ga", 0.8256, 0.1675, 0.5994], ["N", 0.1607, 0.6624, 0.5844], ["N", 0.3313, 0.9973, 0.585], ["N", 0.1622, 0.1637, 0.5859], ["N", 0.3255, 0.4914, 0.5848], ["N", 0.4959, 0.834, 0.5853], ["N", 0.4951, 0.3297, 0.585], ["N", 0.6617, 0.6637, 0.5856], ["N", 0.8265, 0.997, 0.5873], ["N", 0.6633, 0.1715, 0.5848], ["N", 0.8313, 0.4992, 0.5873], ["N", 0.0037, 0.8345, 0.588], ["N", 0.996, 0.3259, 0.5852], ["Ga", 0.1655, 0.6666, 0.5433], ["Ga", 0.3332, 0.9991, 0.5436], ["Ga", 0.1658, 0.1666, 0.544], ["Ga", 0.3318, 0.4978, 0.5433], ["Ga", 0.5002, 0.8344, 0.5437], ["Ga", 0.4999, 0.3325, 0.5435], ["Ga", 0.6661, 0.6666, 0.5438], ["Ga", 0.8324, 0.9999, 0.5446], ["Ga", 0.6664, 0.1676, 0.5437], ["Ga", 0.8329, 0.4994, 0.5444], ["Ga", 0.0016, 0.8342, 0.5448], ["Ga", 0.9998, 0.3319, 0.5438], ["N", 0.0, 0.5, 0.5304], ["N", 0.1667, 0.8333, 0.5304], ["N", 0.0, 0.0, 0.5304], ["N", 0.1667, 0.3333, 0.5304], ["N", 0.3333, 0.6667, 0.5304], ["N", 0.3333, 0.1667, 0.5304], ["N", 0.5, 0.5, 0.5304], ["N", 0.6667, 0.8333, 0.5304], ["N", 0.5, 0.0, 0.5304], ["N", 0.6667, 0.3333, 0.5304], ["N", 0.8333, 0.6667, 0.5304], ["N", 0.8333, 0.1667, 0.5304], ["Ga", 0.0, 0.5, 0.4886], ["Ga", 0.1667, 0.8333, 0.4886], ["Ga", 0.0, 0.0, 0.4886], ["Ga", 0.1667, 0.3333, 0.4886], ["Ga", 0.3333, 0.6667, 0.4886], ["Ga", 0.3333, 0.1667, 0.4886], ["Ga", 0.5, 0.5, 0.4886], ["Ga", 0.6667, 0.8333, 0.4886], ["Ga", 0.5, 0.0, 0.4886], ["Ga", 0.6667, 0.3333, 0.4886], ["Ga", 0.8333, 0.6667, 0.4886], ["Ga", 0.8333, 0.1667, 0.4886], ["N", 0.1667, 0.6667, 0.4749], ["N", 0.3333, 1.0, 0.4749], ["N", 0.1667, 0.1667, 0.4749], ["N", 0.3333, 0.5, 0.4749], ["N", 0.5, 0.8333, 0.4749], ["N", 0.5, 0.3333, 0.4749], ["N", 0.6667, 0.6667, 0.4749], ["N", 0.8333, 1.0, 0.4749], ["N", 0.6667, 0.1667, 0.4749], ["N", 0.8333, 0.5, 0.4749], ["N", 0.0, 0.8333, 0.4749], ["N", 1.0, 0.3333, 0.4749], ["Ga", 0.1667, 0.6667, 0.4331], ["Ga", 0.3333, 1.0, 0.4331], ["Ga", 0.1667, 0.1667, 0.4331], ["Ga", 0.3333, 0.5, 0.4331], ["Ga", 0.5, 0.8333, 0.4331], ["Ga", 0.5, 0.3333, 0.4331], ["Ga", 0.6667, 0.6667, 0.4331], ["Ga", 0.8333, 1.0, 0.4331], ["Ga", 0.6667, 0.1667, 0.4331], ["Ga", 0.8333, 0.5, 0.4331], ["Ga", 0.0, 0.8333, 0.4331], ["Ga", 1.0, 0.3333, 0.4331], ["N", 0.0, 0.5, 0.4194], ["N", 0.1667, 0.8333, 0.4194], ["N", 0.0, 0.0, 0.4194], ["N", 0.1667, 0.3333, 0.4194], ["N", 0.3333, 0.6667, 0.4194], ["N", 0.3333, 0.1667, 0.4194], ["N", 0.5, 0.5, 0.4194], ["N", 0.6667, 0.8333, 0.4194], ["N", 0.5, 0.0, 0.4194], ["N", 0.6667, 0.3333, 0.4194], ["N", 0.8333, 0.6667, 0.4194], ["N", 0.8333, 0.1667, 0.4194], ["Ga", 0.0, 0.5, 0.3776], ["Ga", 0.1667, 0.8333, 0.3776], ["Ga", 0.0, 0.0, 0.3776], ["Ga", 0.1667, 0.3333, 0.3776], ["Ga", 0.3333, 0.6667, 0.3776], ["Ga", 0.3333, 0.1667, 0.3776], ["Ga", 0.5, 0.5, 0.3776], ["Ga", 0.6667, 0.8333, 0.3776], ["Ga", 0.5, 0.0, 0.3776], ["Ga", 0.6667, 0.3333, 0.3776], ["Ga", 0.8333, 0.6667, 0.3776], ["Ga", 0.8333, 0.1667, 0.3776], ["N", 0.1667, 0.6667, 0.3639], ["N", 0.3333, 1.0, 0.3639], ["N", 0.1667, 0.1667, 0.3639], ["N", 0.3333, 0.5, 0.3639], ["N", 0.5, 0.8333, 0.3639], ["N", 0.5, 0.3333, 0.3639], ["N", 0.6667, 0.6667, 0.3639], ["N", 0.8333, 1.0, 0.3639], ["N", 0.6667, 0.1667, 0.3639], ["N", 0.8333, 0.5, 0.3639], ["N", 0.0, 0.8333, 0.3639], ["N", 1.0, 0.3333, 0.3639], ["H", 0.3333, 1.0, 0.3421], ["H", 0.1667, 0.1667, 0.3421], ["H", 0.3333, 0.5, 0.3421], ["H", 0.5, 0.8333, 0.3421], ["H", 0.6667, 0.6667, 0.3421], ["H", 0.6667, 0.1667, 0.3421], ["H", 0.8333, 0.5, 0.3421], ["H", 0.0, 0.8333, 0.3421], ["H", 1.0, 0.3333, 0.3421], ["Ga", 0.0124, 0.5015, 0.9995], ["Ga", 0.166, 0.8393, 0.0023], ["Ga", 0.0041, 0.0072, 0.0013], ["Ga", 0.1677, 0.3333, 0.0014], ["Ga", 0.3311, 0.6776, 0.996], ["Ga", 0.3463, 0.1707, 0.0], ["Ga", 0.5036, 0.5065, 0.0004], ["Ga", 0.6745, 0.8386, 0.9996], ["Ga", 0.506, 0.0042, 0.0051], ["Ga", 0.6739, 0.3422, 0.0022], ["Ga", 0.8381, 0.6714, 0.0008], ["Ga", 0.8313, 0.177, 0.9983], ["N", 0.1701, 0.6737, 0.0136], ["N", 0.3358, 0.0021, 0.0149], ["N", 0.1768, 0.1694, 0.0129], ["N", 0.3345, 0.5091, 0.0116], ["N", 0.5036, 0.8319, 0.0125], ["N", 0.5046, 0.3408, 0.0141], ["N", 0.6706, 0.6708, 0.0141], ["N", 0.836, 0.0109, 0.0129], ["N", 0.6702, 0.1746, 0.0159], ["N", 0.8471, 0.5092, 0.0134], ["N", 0.0016, 0.8395, 0.015], ["N", 0.0008, 0.3332, 0.0144], ["Ga", 0.1674, 0.667, 0.0554], ["Ga", 0.3331, 0.0005, 0.0564], ["Ga", 0.1682, 0.1668, 0.0554], ["Ga", 0.3337, 0.5021, 0.0546], ["Ga", 0.5, 0.8311, 0.0552], ["Ga", 0.5005, 0.3343, 0.0557], ["Ga", 0.6673, 0.6672, 0.0556], ["Ga", 0.8333, 0.0021, 0.055], ["Ga", 0.6687, 0.1685, 0.0566], ["Ga", 0.8363, 0.502, 0.0554], ["Ga", 0.9999, 0.8338, 0.0561], ["Ga", 0.9991, 0.3328, 0.0556], ["N", 0.0, 0.5, 0.0692], ["N", 0.1667, 0.8333, 0.0692], ["N", 0.0, 0.0, 0.0692], ["N", 0.1667, 0.3333, 0.0692], ["N", 0.3333, 0.6667, 0.0692], ["N", 0.3333, 0.1667, 0.0692], ["N", 0.5, 0.5, 0.0692], ["N", 0.6667, 0.8333, 0.0692], ["N", 0.5, 0.0, 0.0692], ["N", 0.6667, 0.3333, 0.0692], ["N", 0.8333, 0.6667, 0.0692], ["N", 0.8333, 0.1667, 0.0692], ["Ga", 0.0, 0.5, 0.111], ["Ga", 0.1667, 0.8333, 0.111], ["Ga", 0.0, 0.0, 0.111], ["Ga", 0.1667, 0.3333, 0.111], ["Ga", 0.3333, 0.6667, 0.111], ["Ga", 0.3333, 0.1667, 0.111], ["Ga", 0.5, 0.5, 0.111], ["Ga", 0.6667, 0.8333, 0.111], ["Ga", 0.5, 0.0, 0.111], ["Ga", 0.6667, 0.3333, 0.111], ["Ga", 0.8333, 0.6667, 0.111], ["Ga", 0.8333, 0.1667, 0.111], ["N", 0.1667, 0.6667, 0.1247], ["N", 0.3333, 1.0, 0.1247], ["N", 0.1667, 0.1667, 0.1247], ["N", 0.3333, 0.5, 0.1247], ["N", 0.5, 0.8333, 0.1247], ["N", 0.5, 0.3333, 0.1247], ["N", 0.6667, 0.6667, 0.1247], ["N", 0.8333, 1.0, 0.1247], ["N", 0.6667, 0.1667, 0.1247], ["N", 0.8333, 0.5, 0.1247], ["N", 0.0, 0.8333, 0.1247], ["N", 1.0, 0.3333, 0.1247], ["Ga", 0.1667, 0.6667, 0.1665], ["Ga", 0.3333, 1.0, 0.1665], ["Ga", 0.1667, 0.1667, 0.1665], ["Ga", 0.3333, 0.5, 0.1665], ["Ga", 0.5, 0.8333, 0.1665], ["Ga", 0.5, 0.3333, 0.1665], ["Ga", 0.6667, 0.6667, 0.1665], ["Ga", 0.8333, 1.0, 0.1665], ["Ga", 0.6667, 0.1667, 0.1665], ["Ga", 0.8333, 0.5, 0.1665], ["Ga", 0.0, 0.8333, 0.1665], ["Ga", 1.0, 0.3333, 0.1665], ["N", 0.0, 0.5, 0.1802], ["N", 0.1667, 0.8333, 0.1802], ["N", 0.0, 0.0, 0.1802], ["N", 0.1667, 0.3333, 0.1802], ["N", 0.3333, 0.6667, 0.1802], ["N", 0.3333, 0.1667, 0.1802], ["N", 0.5, 0.5, 0.1802], ["N", 0.6667, 0.8333, 0.1802], ["N", 0.5, 0.0, 0.1802], ["N", 0.6667, 0.3333, 0.1802], ["N", 0.8333, 0.6667, 0.1802], ["N", 0.8333, 0.1667, 0.1802], ["Ga", 0.0, 0.5, 0.222], ["Ga", 0.1667, 0.8333, 0.222], ["Ga", 0.0, 0.0, 0.222], ["Ga", 0.1667, 0.3333, 0.222], ["Ga", 0.3333, 0.6667, 0.222], ["Ga", 0.3333, 0.1667, 0.222], ["Ga", 0.5, 0.5, 0.222], ["Ga", 0.6667, 0.8333, 0.222], ["Ga", 0.5, 0.0, 0.222], ["Ga", 0.6667, 0.3333, 0.222], ["Ga", 0.8333, 0.6667, 0.222], ["Ga", 0.8333, 0.1667, 0.222], ["N", 0.1667, 0.6667, 0.2357], ["N", 0.3333, 1.0, 0.2357], ["N", 0.1667, 0.1667, 0.2357], ["N", 0.3333, 0.5, 0.2357], ["N", 0.5, 0.8333, 0.2357], ["N", 0.5, 0.3333, 0.2357], ["N", 0.6667, 0.6667, 0.2357], ["N", 0.8333, 1.0, 0.2357], ["N", 0.6667, 0.1667, 0.2357], ["N", 0.8333, 0.5, 0.2357], ["N", 0.0, 0.8333, 0.2357], ["N", 1.0, 0.3333, 0.2357], ["H", 0.3333, 1.0, 0.2575], ["H", 0.1667, 0.1667, 0.2575], ["H", 0.3333, 0.5, 0.2575], ["H", 0.5, 0.8333, 0.2575], ["H", 0.6667, 0.6667, 0.2575], ["H", 0.6667, 0.1667, 0.2575], ["H", 0.8333, 0.5, 0.2575], ["H", 0.0, 0.8333, 0.2575], ["H", 1.0, 0.3333, 0.2575], ["P", 0.483, 0.1021, 0.9469], ["Pr", 0.6591, 0.2421, 0.7353], ["O", 0.8513, 0.714, 0.962], ["P", 0.0659, 0.1559, 0.6584], ["O", 0.1753, 0.1347, 0.6768], ["O", 0.2018, 0.0813, 0.8826], ["O", 0.3303, 0.0294, 0.6844], ["O", 0.164, 0.8556, 0.9623], ["O", 0.8493, 0.7015, 0.6903], ["O", 0.9211, 0.9851, 0.7198], ["O", 0.6898, 0.6362, 0.7302], ["O", 0.4607, 0.291, 0.8342], ["O", 0.7054, 0.5733, 0.8928], ["O", 0.0585, 0.8393, 0.6574], ["O", 0.4455, 0.0493, 0.7326], ["O", 0.7983, 0.203, 0.6372], ["P", 0.2596, 0.8323, 0.9426], ["O", 0.0367, 0.4662, 0.6348], ["O", 0.0117, 0.9609, 0.7851], ["O", 0.7947, 0.1253, 0.7209], ["P", 0.8532, 0.8463, 0.9516], ["O", 0.9358, 0.3534, 0.8605], ["O", 0.0779, 0.5733, 0.7773], ["O", 0.7069, 0.8009, 0.879], ["Pr", 0.3234, 0.3344, 0.8681], ["O", 0.8647, 0.4567, 0.8078], ["O", 0.1424, 0.2875, 0.6405], ["O", 0.389, 0.3851, 0.917], ["O", 0.9923, 0.3227, 0.7963], ["O", 0.8394, 0.6318, 0.7784], ["P", 0.8562, 0.913, 0.8895], ["O", 0.9795, 0.0291, 0.6395], ["P", 0.0058, 0.4582, 0.802], ["O", 0.6024, 0.5328, 0.6778], ["O", 0.9575, 0.8858, 0.8694], ["P", 0.9218, 0.7136, 0.6606], ["O", 0.7181, 0.8448, 0.9603], ["O", 0.4541, 0.4092, 0.7895], ["O", 0.816, 0.2232, 0.9603], ["O", 0.8946, 0.3876, 0.7466], ["O", 0.2858, 0.811, 0.7129], ["P", 0.5483, 0.3576, 0.8082], ["O", 0.3967, 0.2635, 0.7437], ["O", 0.7082, 0.3759, 0.9642], ["O", 0.3332, 0.769, 0.9584], ["O", 0.8564, 0.3991, 0.9203], ["O", 0.2608, 0.3825, 0.7595], ["O", 0.5361, 0.0307, 0.9667], ["P", 0.765, 0.3099, 0.9426], ["O", 0.5018, 0.5705, 0.8651], ["O", 0.1407, 0.3037, 0.9627], ["O", 0.2371, 0.1825, 0.7896], ["O", 0.543, 0.6466, 0.9167], ["O", 0.9257, 0.5728, 0.6597], ["O", 0.6211, 0.77, 0.6919], ["P", 0.1188, 0.9626, 0.863], ["O", 0.7218, 0.4437, 0.7076], ["O", 0.1036, 0.6015, 0.8765], ["P", 0.0259, 0.5249, 0.7453], ["Pr", 0.9513, 0.8106, 0.7447], ["P", 0.0785, 0.4663, 0.8574], ["O", 0.6063, 0.1954, 0.9273], ["O", 0.5361, 0.0543, 0.6367], ["O", 0.174, 0.6395, 0.6728], ["O", 0.1184, 0.4016, 0.9148], ["O", 0.452, 0.4488, 0.6359], ["O", 0.4356, 0.812, 0.6696], ["O", 0.3276, 0.5398, 0.9473], ["O", 0.3688, 0.9782, 0.928], ["O", 0.3607, 0.809, 0.8771], ["O", 0.1529, 0.503, 0.7345], ["O", 0.6519, 0.1971, 0.6806], ["O", 0.1411, 0.0236, 0.8322], ["O", 0.1822, 0.9616, 0.7292], ["P", 0.1885, 0.3842, 0.7298], ["O", 0.4099, 0.1705, 0.9618], ["P", 0.9219, 0.118, 0.7153], ["O", 0.2377, 0.9476, 0.7907], ["O", 0.674, 0.5022, 0.8183], ["P", 0.6178, 0.634, 0.8865], ["P", 0.6665, 0.1213, 0.6563], ["O", 0.2699, 0.4028, 0.7041], ["P", 0.3057, 0.9486, 0.7198], ["O", 0.1717, 0.7571, 0.9155], ["P", 0.0234, 0.5077, 0.6652], ["P", 0.2131, 0.7546, 0.882], ["P", 0.8364, 0.5875, 0.8089], ["P", 0.2994, 0.7276, 0.6524], ["O", 0.5274, 0.5129, 0.9613], ["O", 0.1028, 0.5096, 0.9639], ["O", 0.9733, 0.4052, 0.6879], ["P", 0.5376, 0.4123, 0.6557], ["O", 0.6375, 0.3813, 0.6392], ["O", 0.8703, 0.8446, 0.9186], ["O", 0.0234, 0.6413, 0.7301], ["O", 0.2718, 0.8251, 0.634], ["O", 0.6848, 0.9955, 0.6676], ["O", 0.5888, 0.2798, 0.7881], ["P", 0.1555, 0.0144, 0.7969], ["P", 0.3412, 0.3015, 0.7683], ["O", 0.1068, 0.5471, 0.8268], ["O", 0.2035, 0.446, 0.8596], ["P", 0.1544, 0.4282, 0.9448], ["O", 0.0499, 0.2386, 0.7324], ["O", 0.1539, 0.8423, 0.8655], ["P", 0.3114, 0.1325, 0.6677], ["O", 0.6098, 0.7875, 0.6374], ["O", 0.888, 0.0563, 0.8909], ["O", 0.3064, 0.1171, 0.6357], ["O", 0.9722, 0.1648, 0.6816], ["O", 0.92, 0.6909, 0.8306], ["P", 0.7084, 0.5702, 0.7046], ["O", 0.3193, 0.6254, 0.6341], ["P", 0.4466, 0.5133, 0.935], ["O", 0.8125, 0.6892, 0.6376], ["O", 0.9815, 0.9807, 0.9621], ["O", 0.436, 0.2841, 0.675], ["P", 0.5923, 0.8315, 0.6675]]}, "structure_after_r2scan": {"lattice_angstrom": [[9.567, 5.524, 0.0], [-9.567, 5.524, 0.0], [0.0, 0.0, 46.792]], "sites_fractional": [["Ga", 0.0005, 0.4921, 0.5977], ["Ga", 0.1645, 0.8288, 0.6047], ["Ga", 0.9966, 0.999, 0.6001], ["Ga", 0.1592, 0.3258, 0.6013], ["Ga", 0.3288, 0.6613, 0.5967], ["Ga", 0.3294, 0.1613, 0.5968], ["Ga", 0.4924, 0.4948, 0.5986], ["Ga", 0.6593, 0.8286, 0.5993], ["Ga", 0.4921, 0.9954, 0.6011], ["Ga", 0.6599, 0.3322, 0.5999], ["Ga", 0.8292, 0.6652, 0.5967], ["Ga", 0.8245, 0.1663, 0.5993], ["N", 0.1607, 0.6647, 0.5857], ["N", 0.3266, 0.9929, 0.586], ["N", 0.1625, 0.1633, 0.5857], ["N", 0.3247, 0.4902, 0.5856], ["N", 0.4967, 0.8323, 0.5854], ["N", 0.4955, 0.3304, 0.585], ["N", 0.6598, 0.6622, 0.5854], ["N", 0.8276, 0.9975, 0.5872], ["N", 0.6595, 0.167, 0.5854], ["N", 0.8324, 0.4961, 0.5868], ["N", 1.0, 0.8341, 0.5867], ["N", 0.9956, 0.3237, 0.585], ["Ga", 0.1657, 0.6679, 0.5443], ["Ga", 0.3325, 0.9977, 0.5446], ["Ga", 0.1658, 0.1667, 0.5442], ["Ga", 0.3316, 0.4977, 0.544], ["Ga", 0.5001, 0.8345, 0.5441], ["Ga", 0.4998, 0.3329, 0.5437], ["Ga", 0.6651, 0.6663, 0.5438], ["Ga", 0.8327, 0.9999, 0.5448], ["Ga", 0.6654, 0.1667, 0.5443], ["Ga", 0.8331, 0.4986, 0.5443], ["Ga", 0.0023, 0.8348, 0.5447], ["Ga", 0.9999, 0.3316, 0.5439], ["N", 0.0, 0.5, 0.5304], ["N", 0.1667, 0.8333, 0.5304], ["N", 0.0, 0.0, 0.5304], ["N", 0.1667, 0.3333, 0.5304], ["N", 0.3333, 0.6667, 0.5304], ["N", 0.3333, 0.1667, 0.5304], ["N", 0.5, 0.5, 0.5304], ["N", 0.6667, 0.8333, 0.5304], ["N", 0.5, 0.0, 0.5304], ["N", 0.6667, 0.3333, 0.5304], ["N", 0.8333, 0.6667, 0.5304], ["N", 0.8333, 0.1667, 0.5304], ["Ga", 0.0, 0.5, 0.4886], ["Ga", 0.1667, 0.8333, 0.4886], ["Ga", 0.0, 0.0, 0.4886], ["Ga", 0.1667, 0.3333, 0.4886], ["Ga", 0.3333, 0.6667, 0.4886], ["Ga", 0.3333, 0.1667, 0.4886], ["Ga", 0.5, 0.5, 0.4886], ["Ga", 0.6667, 0.8333, 0.4886], ["Ga", 0.5, 0.0, 0.4886], ["Ga", 0.6667, 0.3333, 0.4886], ["Ga", 0.8333, 0.6667, 0.4886], ["Ga", 0.8333, 0.1667, 0.4886], ["N", 0.1667, 0.6667, 0.4749], ["N", 0.3333, 1.0, 0.4749], ["N", 0.1667, 0.1667, 0.4749], ["N", 0.3333, 0.5, 0.4749], ["N", 0.5, 0.8333, 0.4749], ["N", 0.5, 0.3333, 0.4749], ["N", 0.6667, 0.6667, 0.4749], ["N", 0.8333, 1.0, 0.4749], ["N", 0.6667, 0.1667, 0.4749], ["N", 0.8333, 0.5, 0.4749], ["N", 0.0, 0.8333, 0.4749], ["N", 1.0, 0.3333, 0.4749], ["Ga", 0.1667, 0.6667, 0.4331], ["Ga", 0.3333, 1.0, 0.4331], ["Ga", 0.1667, 0.1667, 0.4331], ["Ga", 0.3333, 0.5, 0.4331], ["Ga", 0.5, 0.8333, 0.4331], ["Ga", 0.5, 0.3333, 0.4331], ["Ga", 0.6667, 0.6667, 0.4331], ["Ga", 0.8333, 1.0, 0.4331], ["Ga", 0.6667, 0.1667, 0.4331], ["Ga", 0.8333, 0.5, 0.4331], ["Ga", 0.0, 0.8333, 0.4331], ["Ga", 1.0, 0.3333, 0.4331], ["N", 0.0, 0.5, 0.4194], ["N", 0.1667, 0.8333, 0.4194], ["N", 0.0, 0.0, 0.4194], ["N", 0.1667, 0.3333, 0.4194], ["N", 0.3333, 0.6667, 0.4194], ["N", 0.3333, 0.1667, 0.4194], ["N", 0.5, 0.5, 0.4194], ["N", 0.6667, 0.8333, 0.4194], ["N", 0.5, 0.0, 0.4194], ["N", 0.6667, 0.3333, 0.4194], ["N", 0.8333, 0.6667, 0.4194], ["N", 0.8333, 0.1667, 0.4194], ["Ga", 0.0, 0.5, 0.3776], ["Ga", 0.1667, 0.8333, 0.3776], ["Ga", 0.0, 0.0, 0.3776], ["Ga", 0.1667, 0.3333, 0.3776], ["Ga", 0.3333, 0.6667, 0.3776], ["Ga", 0.3333, 0.1667, 0.3776], ["Ga", 0.5, 0.5, 0.3776], ["Ga", 0.6667, 0.8333, 0.3776], ["Ga", 0.5, 0.0, 0.3776], ["Ga", 0.6667, 0.3333, 0.3776], ["Ga", 0.8333, 0.6667, 0.3776], ["Ga", 0.8333, 0.1667, 0.3776], ["N", 0.1667, 0.6667, 0.3639], ["N", 0.3333, 1.0, 0.3639], ["N", 0.1667, 0.1667, 0.3639], ["N", 0.3333, 0.5, 0.3639], ["N", 0.5, 0.8333, 0.3639], ["N", 0.5, 0.3333, 0.3639], ["N", 0.6667, 0.6667, 0.3639], ["N", 0.8333, 1.0, 0.3639], ["N", 0.6667, 0.1667, 0.3639], ["N", 0.8333, 0.5, 0.3639], ["N", 0.0, 0.8333, 0.3639], ["N", 1.0, 0.3333, 0.3639], ["H", 0.3333, 1.0, 0.3421], ["H", 0.1667, 0.1667, 0.3421], ["H", 0.3333, 0.5, 0.3421], ["H", 0.5, 0.8333, 0.3421], ["H", 0.6667, 0.6667, 0.3421], ["H", 0.6667, 0.1667, 0.3421], ["H", 0.8333, 0.5, 0.3421], ["H", 0.0, 0.8333, 0.3421], ["H", 1.0, 0.3333, 0.3421], ["Ga", 0.0129, 0.4999, 0.9991], ["Ga", 0.1658, 0.8369, 0.0022], ["Ga", 0.0042, 0.0058, 0.0012], ["Ga", 0.168, 0.3322, 0.0011], ["Ga", 0.3305, 0.6753, 0.9963], ["Ga", 0.3465, 0.1689, 0.9997], ["Ga", 0.5026, 0.5039, 0.9995], ["Ga", 0.6743, 0.8372, 0.9993], ["Ga", 0.506, 0.0023, 0.0052], ["Ga", 0.6744, 0.3404, 0.0014], ["Ga", 0.8382, 0.6703, 0.0004], ["Ga", 0.8314, 0.1746, 0.9981], ["N", 0.1697, 0.6718, 0.0138], ["N", 0.3356, 0.0005, 0.0149], ["N", 0.1772, 0.1681, 0.013], ["N", 0.335, 0.5078, 0.0116], ["N", 0.5041, 0.8306, 0.0128], ["N", 0.5054, 0.3393, 0.0138], ["N", 0.6695, 0.6684, 0.0136], ["N", 0.8359, 0.009, 0.013], ["N", 0.6708, 0.1736, 0.0158], ["N", 0.8469, 0.508, 0.0131], ["N", 0.0019, 0.8381, 0.015], ["N", 0.0007, 0.3315, 0.0143], ["Ga", 0.1672, 0.6667, 0.0553], ["Ga", 0.3329, 0.0003, 0.0562], ["Ga", 0.1683, 0.1667, 0.0552], ["Ga", 0.3339, 0.5021, 0.0544], ["Ga", 0.5002, 0.8309, 0.0551], ["Ga", 0.5007, 0.3342, 0.0554], ["Ga", 0.667, 0.6668, 0.0552], ["Ga", 0.8332, 0.0019, 0.0549], ["Ga", 0.6688, 0.1686, 0.0564], ["Ga", 0.8363, 0.5019, 0.0551], ["Ga", 0.9999, 0.8336, 0.056], ["Ga", 0.9989, 0.3326, 0.0554], ["N", 0.0, 0.5, 0.0692], ["N", 0.1667, 0.8333, 0.0692], ["N", 0.0, 0.0, 0.0692], ["N", 0.1667, 0.3333, 0.0692], ["N", 0.3333, 0.6667, 0.0692], ["N", 0.3333, 0.1667, 0.0692], ["N", 0.5, 0.5, 0.0692], ["N", 0.6667, 0.8333, 0.0692], ["N", 0.5, 0.0, 0.0692], ["N", 0.6667, 0.3333, 0.0692], ["N", 0.8333, 0.6667, 0.0692], ["N", 0.8333, 0.1667, 0.0692], ["Ga", 0.0, 0.5, 0.111], ["Ga", 0.1667, 0.8333, 0.111], ["Ga", 0.0, 0.0, 0.111], ["Ga", 0.1667, 0.3333, 0.111], ["Ga", 0.3333, 0.6667, 0.111], ["Ga", 0.3333, 0.1667, 0.111], ["Ga", 0.5, 0.5, 0.111], ["Ga", 0.6667, 0.8333, 0.111], ["Ga", 0.5, 0.0, 0.111], ["Ga", 0.6667, 0.3333, 0.111], ["Ga", 0.8333, 0.6667, 0.111], ["Ga", 0.8333, 0.1667, 0.111], ["N", 0.1667, 0.6667, 0.1247], ["N", 0.3333, 1.0, 0.1247], ["N", 0.1667, 0.1667, 0.1247], ["N", 0.3333, 0.5, 0.1247], ["N", 0.5, 0.8333, 0.1247], ["N", 0.5, 0.3333, 0.1247], ["N", 0.6667, 0.6667, 0.1247], ["N", 0.8333, 1.0, 0.1247], ["N", 0.6667, 0.1667, 0.1247], ["N", 0.8333, 0.5, 0.1247], ["N", 0.0, 0.8333, 0.1247], ["N", 1.0, 0.3333, 0.1247], ["Ga", 0.1667, 0.6667, 0.1665], ["Ga", 0.3333, 1.0, 0.1665], ["Ga", 0.1667, 0.1667, 0.1665], ["Ga", 0.3333, 0.5, 0.1665], ["Ga", 0.5, 0.8333, 0.1665], ["Ga", 0.5, 0.3333, 0.1665], ["Ga", 0.6667, 0.6667, 0.1665], ["Ga", 0.8333, 1.0, 0.1665], ["Ga", 0.6667, 0.1667, 0.1665], ["Ga", 0.8333, 0.5, 0.1665], ["Ga", 0.0, 0.8333, 0.1665], ["Ga", 1.0, 0.3333, 0.1665], ["N", 0.0, 0.5, 0.1802], ["N", 0.1667, 0.8333, 0.1802], ["N", 0.0, 0.0, 0.1802], ["N", 0.1667, 0.3333, 0.1802], ["N", 0.3333, 0.6667, 0.1802], ["N", 0.3333, 0.1667, 0.1802], ["N", 0.5, 0.5, 0.1802], ["N", 0.6667, 0.8333, 0.1802], ["N", 0.5, 0.0, 0.1802], ["N", 0.6667, 0.3333, 0.1802], ["N", 0.8333, 0.6667, 0.1802], ["N", 0.8333, 0.1667, 0.1802], ["Ga", 0.0, 0.5, 0.222], ["Ga", 0.1667, 0.8333, 0.222], ["Ga", 0.0, 0.0, 0.222], ["Ga", 0.1667, 0.3333, 0.222], ["Ga", 0.3333, 0.6667, 0.222], ["Ga", 0.3333, 0.1667, 0.222], ["Ga", 0.5, 0.5, 0.222], ["Ga", 0.6667, 0.8333, 0.222], ["Ga", 0.5, 0.0, 0.222], ["Ga", 0.6667, 0.3333, 0.222], ["Ga", 0.8333, 0.6667, 0.222], ["Ga", 0.8333, 0.1667, 0.222], ["N", 0.1667, 0.6667, 0.2357], ["N", 0.3333, 1.0, 0.2357], ["N", 0.1667, 0.1667, 0.2357], ["N", 0.3333, 0.5, 0.2357], ["N", 0.5, 0.8333, 0.2357], ["N", 0.5, 0.3333, 0.2357], ["N", 0.6667, 0.6667, 0.2357], ["N", 0.8333, 1.0, 0.2357], ["N", 0.6667, 0.1667, 0.2357], ["N", 0.8333, 0.5, 0.2357], ["N", 0.0, 0.8333, 0.2357], ["N", 1.0, 0.3333, 0.2357], ["H", 0.3333, 1.0, 0.2575], ["H", 0.1667, 0.1667, 0.2575], ["H", 0.3333, 0.5, 0.2575], ["H", 0.5, 0.8333, 0.2575], ["H", 0.6667, 0.6667, 0.2575], ["H", 0.6667, 0.1667, 0.2575], ["H", 0.8333, 0.5, 0.2575], ["H", 0.0, 0.8333, 0.2575], ["H", 1.0, 0.3333, 0.2575], ["P", 0.4819, 0.0934, 0.9469], ["Pr", 0.6868, 0.2403, 0.7349], ["O", 0.8496, 0.7122, 0.9618], ["P", 0.0778, 0.1456, 0.6591], ["O", 0.1889, 0.1275, 0.677], ["O", 0.2155, 0.067, 0.8862], ["O", 0.3453, 0.0221, 0.6821], ["O", 0.1625, 0.8445, 0.9621], ["O", 0.8877, 0.7056, 0.686], ["O", 0.9521, 0.9843, 0.7229], ["O", 0.735, 0.6525, 0.7277], ["O", 0.4788, 0.2687, 0.832], ["O", 0.7312, 0.5675, 0.9006], ["O", 0.0728, 0.8015, 0.6437], ["O", 0.4795, 0.0352, 0.7392], ["O", 0.8155, 0.2044, 0.6378], ["P", 0.2599, 0.8226, 0.9426], ["O", 0.0694, 0.4736, 0.6329], ["O", 0.0477, 0.9386, 0.7879], ["O", 0.8149, 0.1164, 0.7227], ["P", 0.8535, 0.8453, 0.9513], ["O", 0.9634, 0.3421, 0.8596], ["O", 0.1009, 0.5687, 0.7777], ["O", 0.7189, 0.7721, 0.8771], ["Pr", 0.3378, 0.3112, 0.8656], ["O", 0.8901, 0.4441, 0.8083], ["O", 0.1459, 0.2768, 0.6409], ["O", 0.3823, 0.3662, 0.9157], ["O", 0.0252, 0.3179, 0.7957], ["O", 0.8605, 0.6175, 0.7789], ["P", 0.862, 0.8969, 0.8871], ["O", 0.994, 0.0168, 0.6402], ["P", 0.033, 0.4503, 0.8021], ["O", 0.6296, 0.5311, 0.6784], ["O", 0.9751, 0.8706, 0.8711], ["P", 0.9331, 0.6909, 0.6552], ["O", 0.718, 0.8436, 0.9601], ["O", 0.4776, 0.3988, 0.789], ["O", 0.8146, 0.2135, 0.9599], ["O", 0.9202, 0.3827, 0.7466], ["O", 0.3274, 0.7855, 0.7228], ["P", 0.5701, 0.3428, 0.8067], ["O", 0.3999, 0.2409, 0.7447], ["O", 0.7126, 0.3704, 0.9636], ["O", 0.3358, 0.763, 0.9589], ["O", 0.8532, 0.3853, 0.9189], ["O", 0.2844, 0.3809, 0.7601], ["O", 0.5353, 0.0234, 0.967], ["P", 0.7644, 0.3001, 0.9417], ["O", 0.534, 0.5306, 0.8653], ["O", 0.1443, 0.3006, 0.9628], ["O", 0.2471, 0.1807, 0.7913], ["O", 0.5441, 0.6275, 0.9147], ["O", 0.9319, 0.5487, 0.6581], ["O", 0.6421, 0.7702, 0.6917], ["P", 0.1368, 0.9538, 0.8652], ["O", 0.7579, 0.4503, 0.708], ["O", 0.123, 0.5921, 0.876], ["P", 0.05, 0.521, 0.7455], ["Pr", 0.9739, 0.8019, 0.7468], ["P", 0.1052, 0.4574, 0.8576], ["O", 0.6043, 0.186, 0.9271], ["O", 0.5553, 0.0587, 0.638], ["O", 0.1891, 0.6571, 0.671], ["O", 0.1017, 0.3867, 0.9154], ["O", 0.4698, 0.457, 0.6377], ["O", 0.4528, 0.8142, 0.6718], ["O", 0.3256, 0.5319, 0.9438], ["O", 0.3678, 0.9695, 0.9283], ["O", 0.3777, 0.7995, 0.8811], ["O", 0.1774, 0.5009, 0.7349], ["O", 0.6754, 0.2046, 0.6817], ["O", 0.1628, 0.0264, 0.8354], ["O", 0.2159, 0.9353, 0.7367], ["P", 0.2126, 0.3821, 0.7301], ["O", 0.4102, 0.1631, 0.9619], ["P", 0.9438, 0.1119, 0.717], ["O", 0.2978, 0.9766, 0.7972], ["O", 0.6946, 0.4841, 0.8183], ["P", 0.6376, 0.6101, 0.8883], ["P", 0.6847, 0.1254, 0.6573], ["O", 0.2946, 0.4005, 0.7046], ["P", 0.3391, 0.9169, 0.7316], ["O", 0.1749, 0.7438, 0.9158], ["P", 0.0502, 0.5076, 0.6637], ["P", 0.2286, 0.7442, 0.8828], ["P", 0.8574, 0.5724, 0.8093], ["P", 0.3243, 0.7356, 0.6524], ["O", 0.5153, 0.4953, 0.9605], ["O", 0.1082, 0.5069, 0.9645], ["O", 0.0145, 0.4072, 0.6864], ["P", 0.5507, 0.4104, 0.6565], ["O", 0.6428, 0.3721, 0.639], ["O", 0.8753, 0.8496, 0.9187], ["O", 0.0458, 0.6365, 0.7302], ["O", 0.3131, 0.8361, 0.6316], ["O", 0.7001, 0.9999, 0.6699], ["O", 0.6164, 0.2738, 0.7856], ["P", 0.1916, 0.0167, 0.8001], ["P", 0.3556, 0.2918, 0.7691], ["O", 0.136, 0.5378, 0.8269], ["O", 0.2323, 0.442, 0.8618], ["P", 0.1533, 0.4218, 0.9443], ["O", 0.0721, 0.2385, 0.7327], ["O", 0.1766, 0.8363, 0.8656], ["P", 0.3292, 0.1294, 0.6678], ["O", 0.628, 0.7999, 0.6378], ["O", 0.8833, 0.0361, 0.8843], ["O", 0.3245, 0.1313, 0.6354], ["O", 0.9837, 0.1501, 0.6827], ["O", 0.9377, 0.6746, 0.8314], ["P", 0.7453, 0.5756, 0.7032], ["O", 0.3429, 0.6297, 0.6353], ["P", 0.4412, 0.4971, 0.9329], ["O", 0.8129, 0.6665, 0.6359], ["O", 0.9818, 0.9783, 0.9624], ["O", 0.4498, 0.285, 0.6762], ["P", 0.6112, 0.8363, 0.6685]]}, "definitions": "The barrier for holes is the channel's valence edge less the insulator's, and that for electrons is the insulator's conduction edge less the channel's. By our own rule, the glass's valence edge passes over one filled level for every 20 anions, which in oxides usually puts it 0.2 to 0.7 eV under the highest, and with nitrogen can put it further. Its conduction edge passes over up to as many empty levels that are spread over fewer than ten atoms.", "run_times": ["r²SCAN and HSE06 on the channel's crystal in our DFT code (4 atoms): 11 s on 16 vCPUs (Intel Xeon).", "melt, quench and vibrations of the glass with PET-MAD, 6 runs (109 atoms): 1,444 to 2,428 s each on 4 vCPUs (AMD EPYC, Intel Xeon).", "r²SCAN relaxation of the glass in our DFT code, 6 runs (109 atoms): 624 to 839 s each on 16 vCPUs (Intel Xeon).", "levels of the glass in our DFT code, once with HSE06 and twice with dielectric-dependent PBE0, 6 runs (109 atoms): 352 to 709 s each on 16 vCPUs (Intel Xeon).", "melt and quench of the insulator on the channel with PET-MAD, 10 runs (286 atoms): 937 to 1,211 s each on 16 vCPUs (AMD EPYC, Intel Xeon).", "r²SCAN relaxation of the stack in our DFT code, 10 runs (376 atoms): 706 to 2,270 s each on 16 vCPUs (Intel Xeon)."]}